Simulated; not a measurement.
{"formula": "VRhIrPt", "space_group": "Pmmm", "property": "magnetocrystalline anisotropy and orbital moments", "method": {"name": "r²SCAN with spin–orbit coupling, in the projected form, by second variation, summed by tetrahedra", "program": "dft", "known_error": "On 20 ferromagnetic metals in our tests, given their measured structures and orders, it had the measured easy direction for 16 and the anisotropy constant within a factor of two for 10, but another order can reverse its sign. r²SCAN has no unique form for spins that can tilt. On 60 random magnets with small cells, in the DFT code but with smearing, older PAW data and coarser k-meshes, the spin–orbit part in its multicollinear form, which we trust less, differed from the projected form's by a median of 21%, and had the other sign for 6. In the projected form, second variation came within 10% of self-consistent runs for 56 of the 58 of those that had both."}, "notes": ["The anisotropy is for 0 K, and includes the dipolar energy. We haven't tested the orbital moments against measurements.", "The remaining notes are on the crystal's structure and ground state.", "r²SCAN can give a metal moments that are too large, or that the real one lacks, and can choose the wrong order."], "caution": "Some of these results are doubtful; see the notes after them.", "structure": {"cell": {"a": 3.77, "b": 3.82, "c": 3.881}, "sites": [["V", "1a", 0, 0, 0], ["Rh", "1d", 0.5, 0, 0.5], ["Ir", "1f", 0.5, 0.5, 0], ["Pt", "1g", 0, 0.5, 0.5]], "relaxed_in": "r²SCAN", "starting_structure": "a calculated one from the Alexandria database"}, "values": {"anisotropy_constant_MJ_per_m3": 0.087, "anisotropy_energy_meV_per_magnetic_atom": 0.03, "easy_axis": "a", "hard_axis": "b", "direction_is_clear_of_the_k_point_error": false, "spin_magnetisation_T": 0.12, "orbital_moments_μB": {"spins along a": {"V": 0.007, "Rh": 0.014, "Ir": 0.042, "Pt": 0.018}, "spins along c": {"V": -0.018, "Rh": 0.019, "Ir": 0.055, "Pt": 0.018}}}, "ground_state": {"method": "r²SCAN", "program": "dft", "energy_above_hull_meV_per_atom": 24, "magnetic_order": "ferromagnetic", "kind_of_order_is_decided_in_this_method": false}, "notes_on_the_results": {"notes": ["Spin–orbit coupling is added to the collinear state by second variation. In r²SCAN the spin moments within atomic spheres are V 0.99, Rh −0.18, Ir −0.22, Pt −0.06 μB.", "The easiest direction comes out as a. Spins along c cost 0.0305 meV per magnetic atom more, and along b, the hardest, 0.2876. The barrier between the first two is K = 0.087 MJ/m³, to within about 0.075 from the k-points and how they are summed. K is too near its error, so which direction is easier isn't settled.", "In meV per magnetic atom, the energy along c less that along a is made of +0.0156 from spin–orbit coupling in second variation with smearing, +0.0174 from removing the smearing and −0.0026 from the dipolar fields between the atoms (without a sample's shape). Half the change in each element's spin–orbit energy is V −0.0367, Rh +0.0760, Ir −0.5617, Pt +0.5339. That splits what two elements cause together equally between them, and would add up to the first part if second order were exact. The shares leave out what removing the smearing adds, so they are at best a rough guide to which element causes the anisotropy.", "Orbital moments are means over a site's atoms, projected on orthogonalised (Löwdin) atomic orbitals, in second variation, and positive where parallel to the atom's spin.", "The anisotropy field 2|K|/M would be 1.80 T and the hardness 2.72, but no field, magnetic hardness or energy product is given as a value, since K's sign isn't settled.", "The elements' parts nearly cancel, so second variation may be far off a self-consistent result.", "The dipolar part is summed over the spin density of the run without spin–orbit coupling. It leaves out each atom's field on itself, taking an atom to be all the points that lie nearest to it. With touching spheres as the atoms, it would be −0.0028 meV per magnetic atom, in place of −0.0026.", "In its projected form, r²SCAN sees the spin density only along the direction that is being tested, so a tilt of the spins away from that direction has no exchange field.", "The finest k-mesh has 18,522 points. The directions' energies are summed on it by tetrahedra, which have no smearing but converge more slowly with the k-mesh. The density, the spin and orbital moments and the elements' shares have a Gaussian smearing of 0.1 eV. The PAW data and the cutoff, of 627 eV, are the defaults of the DFT code.", "The remaining notes are on the crystal's structure and ground state.", "The magnetic order is undecided, since the lowest states are too close to rank with confidence."]}, "run_times": {"this_property": ["r²SCAN single point (4 atoms, 686 k-points, spin-polarised): 17 s on 4 vCPUs (Intel Xeon).", "NumPy and SciPy, dipolar sum over the spin density: 1 s on 4 vCPUs (Intel Xeon).", "r²SCAN single point with force-theorem magnetic anisotropy, continued from the converged state, 2 runs (4 atoms, 686 k-points, spin-polarised): 3.6 min (5,488-point k-mesh for the non-self-consistent bands) and 7.1 min (18,522-point k-mesh for the non-self-consistent bands) on 4 vCPUs (Intel Xeon).", "Together these used 44 vCPU-minutes."]}}